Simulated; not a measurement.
{"step": "CH3OH* → CH3O* + H*", "face": "HfSi(210)", "about": "Part of a network of reactions for the thermal atomic layer deposition of HfSi on itself. The slab was cut from the crystal at rev-vdW-DF2's lattice (a = 6.878, b = 3.778, c = 5.234 Å), and is 6.0 Å thick, with its lowest 42% of atoms held and Si outermost. In rev-vdW-DF2 it had the lowest surface energy of 39 endings of 9 low-index faces that aren't polar, each in its smallest cell, at chemical potentials midway between those of the film's equilibria with its two neighbouring solids. In rev-vdW-DF2's tests of this slab with Cl, CO and an adatom, a finer k-mesh than the energies' moved an energy of adsorption by up to 0.004 eV (0.2%), a wider cell (where the site was the same) by 0.009 eV (0.5%), and more held layers by 0.07 eV (4.1%), where the percentages are of those energies' mean size.", "method": "Plane-wave PAW DFT in our DFT code. rev-vdW-DF2 made the structures and vibrations, from starts that learned potentials proposed, and r²SCAN+rVV10, optB88-vdW and RPBE are single points on those structures. optB88-vdW is close kin to rev-vdW-DF2, so their agreement shows little, and RPBE has no dispersion, so it binds large fragments too weakly. A star marks what is adsorbed. Each fragment is alone in its cell on a clean face, where a film that grows is crowded and rough. Energies are electronic, with no zero-point energy unless they say so. The slab is Hf24Si24, with its lowest 20 atoms held, in a cell of 1.07 nm² by 22.5 Å, with a dipole correction. Its k-mesh is 2×2 shifted for structures and 3×3 for energies, which are extrapolated from a Gaussian smearing of 0.2 eV. Each energy had a search for lower electronic states. rev-vdW-DF2's also tested for a magnet, and the other methods have spin only where it found one. Wavenumbers are with the slab held still, so by the reduced mass the stretch of a bond to one of its atoms is too low, by up to about half where that atom is much the lighter. Reactants and products are each at their lowest found, and apart, from runs that aren't among those timed here. Free molecules and solids were relaxed in rev-vdW-DF2 too, in cells and meshes of their own, and each method has one cutoff for them and the slab. Atoms count as bonded within 1.22 times the sum of their covalent radii plus 0.1 Å, and hollows of different stacking aren't told apart.", "search": "The learned potential PET-MAD began 18 scans and 40 guesses with the bonds half made, and refined the lowest, which it also tried at 24 other places. Another learned potential climbed from 32 copies of the lowest tops. DFT tried 3 of the lowest paths, and a lower one may exist. Moves between sites and conformers are taken to be faster than the step. One calculator jumped between all these structures, which is the likely cause of any warning on its trajectory's energy.", "known_errors": ["Against 15 barriers of small molecules on Ru, Rh, Ir and NiAl, derived from measurements (three are those of functionals that match molecular beams, one of them RPBE), the mean absolute error was 0.41 eV (46% of the mean size) in rev-vdW-DF2, 0.50 (55%) in r²SCAN+rVV10, 0.35 (39%) in optB88-vdW and 0.16 (18%) in RPBE. On average rev-vdW-DF2 put the 7 from the gas 0.56 eV (77%) too low, the 5 splittings on the surface 0.29 eV (31%) too low and the 3 recombinations 0.28 eV (22%) too high. In rev-vdW-DF2, 29 differences between them of over 0.2 eV (0.87 on average) were 58% off, and 86% had the right sign. So rev-vdW-DF2 missed our pass mark (0.2 eV and 25%, with differences under 50% off and 85% right in sign). RPBE met it. Trends between faces are barely tested. No measured case had a halogen, a precursor or a large ligand, or was on Mo or a silicide.", "A random 162 steps were searched again on PET-MAD alone, about three times as hard and from another seed. In rev-vdW-DF2 its top was over 0.1 eV lower (about 14% of a typical barrier) in 24, and that much higher in 11. Only 10 of the lower ones were converged saddles that lead to the products, and those were at most 0.5 eV lower.", "As a test of the program alone, VASP made r²SCAN+rVV10 single points on the same structures for 1099 steps of smaller fragments without spin. Its barriers differed from our DFT code's by a mean 0.004 eV (0.6% of their mean size), and by at most 0.03."], "outcome": "The top is a saddle that was converged on DFT's forces, with a negative curvature along its mode. DFT relaxations from its two sides gave the structures before and after it. Those could stop at 0.05 eV/Å, so either may be a shelf and no true minimum.", "top_above_the_reactants_eV": {"rev-vdW-DF2": 0.54, "r²SCAN+rVV10": 0.59, "optB88-vdW": 0.55, "RPBE": 0.57, "range": "0.05 eV, 9% of their mean size (0.05 eV without RPBE)"}, "top_above_the_free_molecule_eV": {"rev-vdW-DF2": -0.62, "r²SCAN+rVV10": -0.68, "optB88-vdW": -0.65, "RPBE": -0.04, "range": "0.64 eV, 129% of their mean size (0.06 eV without RPBE)", "signs": "agree"}, "reaction_energy_eV": {"rev-vdW-DF2": -0.62, "r²SCAN+rVV10": -0.55, "optB88-vdW": -0.66, "RPBE": -0.6, "range": "0.11 eV, 18% of their mean size (0.11 eV without RPBE)", "signs": "agree"}, "rates": {"about": "By transition-state theory, at kT/h over the highest in free energy of the top and the two sides, with no tunnelling, diffusion or count of equivalent paths. Where two fragments meet, a constant is per site, and is to be multiplied by both coverages. The adsorbate's atoms vibrate harmonically on a rigid slab, with imaginary modes and those under 50 cm⁻¹ raised to that, which understates the entropy of what is loosely bound.", "°C": [200, 300, 400], "forward": {"rev-vdW-DF2_zero_point_change_to_the_top_eV": -0.19, "rev-vdW-DF2_prefactor_over_the_top_at_300_°C_per_s": "4.5e+12", "log10_rate_constant_per_s": {"rev-vdW-DF2": [8.9, 9.6, 10.1], "r²SCAN+rVV10": [8.3, 9.1, 9.7], "optB88-vdW": [8.8, 9.5, 10.0], "RPBE": [8.5, 9.3, 9.8], "range": [0.6, 0.5, 0.4], "range_without_RPBE": [0.6, 0.5, 0.4]}}, "backward": {"rev-vdW-DF2_zero_point_change_to_the_top_eV": -0.05, "rev-vdW-DF2_prefactor_over_the_top_at_300_°C_per_s": "3.0e+12", "log10_rate_constant_per_s": {"rev-vdW-DF2": [0.6, 2.7, 4.2], "r²SCAN+rVV10": [0.8, 2.8, 4.3], "optB88-vdW": [0.0, 2.2, 3.8], "RPBE": [0.4, 2.6, 4.1], "range": [0.8, 0.6, 0.5], "range_without_RPBE": [0.8, 0.6, 0.5]}}, "from_the_gas": {"about": "Of an ideal gas that is trapped at every collision, and then either leaves or takes this step, on 15 sites a nm².", "collisions_per_site_and_s_at_10_Pa": [14000.0, 13000.0, 12000.0], "log10_chance_per_collision": {"rev-vdW-DF2": [0.0, 0.0, 0.0], "r²SCAN+rVV10": [0.0, 0.0, 0.0], "optB88-vdW": [0.0, 0.0, 0.0], "RPBE": [-1.8, -2.0, -2.1], "range": [1.8, 2.0, 2.1], "range_without_RPBE": [0.0, 0.0, 0.0]}}}, "in_rev-vdW-DF2": {"apart": {"CH3OH*": "O to 1 Hf", "CH3O*": "O to 1 Hf", "H*": "H to 2 Hf"}, "along_the_path": {"before": {"eV_against_the_top_on_the_structures_mesh": -0.5, "parting_O5–H6_Å": 0.98, "bonded": "O to 1 Hf"}, "top": {"eV_against_the_top_on_the_structures_mesh": 0.0, "parting_O5–H6_Å": 1.35, "bonded": "O to 1 Hf; H to 1 Hf and 1 Si"}, "after": {"eV_against_the_top_on_the_structures_mesh": -1.05, "parting_O5–H6_Å": 2.58, "bonded": "O to 1 Hf; H to 2 Hf and 1 Si"}}, "at_the_top": {"bonds_to_the_slab_Å": {"O5–Hf(s)": [2.08], "H6–Si(s)": [1.8], "H6–Hf(s)": [2.15]}, "own_bonds_Å": {"C1–H2": 1.1, "C1–H3": 1.1, "C1–H4": 1.1, "C1–O5": 1.42}, "bader_charge_e": -0.51, "bader_charges_e": {"C1": 0.49, "H2": 0.02, "H3": 0.02, "H4": 0.01, "O5": -1.1, "H6": 0.04}, "work_function_eV": {"clean": 4.4, "with_it": 4.11}, "d_band_centre_of_the_bonded_atoms_when_clean_eV": 1.36, "largest_move_of_a_slab_atom_Å": 0.19, "wavenumbers_cm-1": "1127i 58 79 116 143 290 402 719 1030 1124 1139 1215 1419 1434 1441 2904 2967 2995", "structure_Å": "C1 0.00 0.00 2.88; H2 -0.05 -0.55 3.83; H3 0.92 0.61 2.84; H4 -0.87 0.67 2.79; O5 0.01 -0.93 1.80; H6 -1.20 -1.06 1.23; Hf(s) 0.35 -0.86 -0.25; Si(s) -2.50 -0.90 0.00"}}, "notes": ["No barrier was sought between the gas and its adsorbed state."], "run_times": ["a search for a fragment's poses with the learned potential PET-MAD (54 atoms): 110 s on 16 vCPUs (Intel Xeon).", "a search for a step's saddles with the learned potential PET-MAD (54 atoms): 608 s on 16 vCPUs (Intel Xeon).", "rev-vdW-DF2 search for a saddle and its ends in our DFT code, with the learned potential PET-MAD choosing the steps, 2 runs (54 atoms): 639 to 742 s each on 16 vCPUs (AMD EPYC, Intel Xeon).", "rev-vdW-DF2 relaxation of a slab in our DFT code (48 atoms): 69 s on 16 vCPUs (Intel Xeon).", "rev-vdW-DF2 single point on a slab in our DFT code, with a search for lower electronic states, 3 runs (48 to 54 atoms): 25 to 505 s each on 16 vCPUs (Intel Xeon).", "r²SCAN+rVV10 single point on a slab in our DFT code, with a search for lower electronic states, 2 runs (48 to 54 atoms): 90 to 170 s each on 16 vCPUs (AMD EPYC, Intel Xeon).", "optB88-vdW single point on a slab in our DFT code, with a search for lower electronic states, 2 runs (48 to 54 atoms): 43 to 50 s each on 16 vCPUs (AMD EPYC).", "RPBE single point on a slab in our DFT code, with a search for lower electronic states, 2 runs (48 to 54 atoms): 24 to 37 s each on 16 vCPUs (AMD EPYC).", "searches for saddles and their ends with a learned potential, and not DFT (54 atoms): 8 s on one shared H100.", "rev-vdW-DF2 force constants of an adsorbate by finite differences in our DFT code (54 atoms): 398 s on 16 vCPUs (Intel Xeon)."]}